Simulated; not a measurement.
{"step": "a step that breaks F263–H264 and forms Si162–F263 and O201–H264, which the search gave in place of Si–O + HF → Si–F + H–O", "site": "one of the stack's own Si–O bonds", "place": "0.9 Å into the amorphous SiO₂ from interface 1, Si(001) under nitrided SiO₂", "stack": "nitrided SiO₂ on Si(001)", "model": "The clean cell has 262 atoms and is 12.2 × 12.2 Å in the plane. It repeats 18 Å of Si and 12 Å of amorphous SiO₂, with no vacuum. In the plane the Si has r²SCAN's lattice constant (a = 5.444 Å). The film is one small, fully bonded network of about 2.3 g/cm³, which stands in for the glass. It has six N atoms near interface 1 and three near interface 2, but its band edges and permittivity are taken as the pure oxide's. The channel's atoms with one, two and three bonds to O or N number 4, 4 and 2 at interface 1, and 4, 6 and 1 at interface 2. The cell is one of 48 networks that were annealed by switching bonds under a model of springs, with five H atoms on chosen sorts of site. The learned potential PET-MAD relaxed the lowest, and r²SCAN chose among eight for a low energy, a clean gap, a small field in the channel and a usual density. The cell was aged until 47 anneals and pushes with PET-MAD proposed nothing that r²SCAN put 0.01 eV lower. r²SCAN then relaxed its atoms and its period. A real interface has many local structures, and this is only one.", "method": "Plane-wave PAW DFT in our DFT code, with waves that fade out about a cutoff of 510 eV and end at 561, the one k-point (¼, ¼, ¼) and 0.01 eV of Gaussian smearing. A model of springs sketched routes for this step, with its possible partners and the sides from which they meet. PET-MAD and another learned potential followed those, and proposed 3 routes. The meta-GGA r²SCAN took a single point at each one's top, and relaxed the ends of each, with all atoms free in a fixed lattice. It ran a climbing-image nudged elastic band of five inner images on 3 of them, and the one with about the lowest top is given, with a preference for the named bonds and for low ends. The screened hybrid HSE06 then relaxed that route's ends and band again. The values in the double range-separated hybrid HISS are single points on HSE06's structures. The values in r²SCAN+rVV10 and the GGA RPBE are single points on r²SCAN's structures. The periodic images of each stage's fitted dipole are removed by this study's own model of layered dielectrics. Every functional's start, top and end were solved with a search for lower electronic states. This is one step at one site of one model, and another mechanism can be lower. The energies have no vibrations, tunnelling or temperature.", "known_errors": "Against 10 measured activation energies of H₂'s reaction with dangling bonds and of the H's loss, with zero-point terms, HSE06 was 0.35 eV off on average (16% of their size). That missed our marks, but beat predicting no change between like cases. The others' mean misses were: HISS 0.36 eV (17%), r²SCAN 0.39 eV (18%). At the Si and Ge of a channel, its barriers counted from H₂ in the gas were on average 0.33 eV too low (21%), and its energies to free an H atom 0.48 eV too high (18%). Some of the measured barriers count from H₂ dissolved in the oxide, which could move that first error by 0.1 eV (6%) either way. Those are all in Si, SiGe, SiC or SiO₂, and no other material's, passivant's or step's energy was checked. In 162 cases drawn at random, a wider search from another seed found a top over 0.1 eV lower in r²SCAN for 11, by up to 1.05 eV (65% of its barrier). In 124 cases, VASP's r²SCAN barrier on the same structures differed by 0.01 eV on average (0.9%).", "notes": ["The path was begun for the named step, so a more direct one between these ends can be much lower.", "In HSE06 and r²SCAN the step between the relaxed ends differs from its name, as Si162–O201 is bonded at both ends."], "conventions": "The reaction energy is the end's less the start's. Each is this route's own local minimum, with the reactants or the products side by side, and their lowest form can lie well under it. Atoms keep their numbers in the clean stack, but for added ones and the site's own H, which follow those, and z runs across the layers. Each near atom is given in one periodic image, so a bond may cross the cell's edge. An IAO charge is an atom's charge in our DFT code's intrinsic atomic orbitals.", "bonds_in_HSE06": {"broken": ["F263–H264"], "formed": ["Si162–F263", "O201–H264"]}, "barrier_eV": {"HSE06": 1.69, "HISS": 1.74, "r²SCAN": 1.64, "r²SCAN+rVV10": 1.62, "RPBE": 1.81}, "reverse_barrier_eV": {"HSE06": 0.6, "HISS": 0.63, "r²SCAN": 0.62, "r²SCAN+rVV10": 0.63, "RPBE": 0.55}, "reaction_energy_eV": {"HSE06": 1.09, "HISS": 1.11, "r²SCAN": 1.02, "r²SCAN+rVV10": 1.0, "RPBE": 1.26}, "eV over the neutral site alone and HF in the gas": {"start": {"HSE06": -0.14, "HISS": -0.17, "r²SCAN": -0.27, "r²SCAN+rVV10": -0.42, "RPBE": 0.05}, "top": {"HSE06": 1.55, "HISS": 1.58, "r²SCAN": 1.37, "r²SCAN+rVV10": 1.21, "RPBE": 1.86}, "end": {"HSE06": 0.95, "HISS": 0.95, "r²SCAN": 0.74, "r²SCAN+rVV10": 0.58, "RPBE": 1.31}}, "agreement_of_the_functionals": {"spread_of_the_barrier": "0.19 eV, or 11% of HSE06's barrier", "all_give_the_reaction_energy_one_sign": true}, "paths": {"HSE06": {"distance_along_it_angstrom": [0.0, 1.02, 2.2, 3.19, 4.3, 5.26, 6.37], "uncorrected_energy_eV": [0.0, 0.15, 1.06, 1.69, 1.49, 1.35, 1.09], "lengths_angstrom": {"Si162–O201": [1.61, 1.61, 1.68, 1.86, 1.87, 1.83, 1.79], "Si162–F263": [3.68, 2.95, 2.17, 1.69, 1.64, 1.63, 1.63], "O201–H264": [2.81, 2.33, 1.49, 0.99, 0.98, 0.97, 0.98], "F263–H264": [0.93, 0.93, 0.97, 1.72, 2.53, 3.03, 3.2]}}, "r²SCAN": {"distance_along_it_angstrom": [0.0, 0.91, 1.97, 2.81, 3.98, 5.09, 6.14], "uncorrected_energy_eV": [0.0, 0.18, 0.99, 1.64, 1.46, 1.25, 1.02], "lengths_angstrom": {"Si162–O201": [1.61, 1.62, 1.68, 1.85, 1.87, 1.83, 1.8], "Si162–F263": [3.47, 2.9, 2.2, 1.71, 1.65, 1.64, 1.64], "O201–H264": [2.76, 2.26, 1.52, 1.0, 0.98, 0.97, 0.98], "F263–H264": [0.94, 0.93, 0.97, 1.6, 2.43, 3.05, 3.21]}}}, "hydrogen's_vibrations_in_r²SCAN": {"moving_atoms_with_all_others_held": ["H264"], "harmonic_modes_per_cm": {"start": [557, 698, 3590], "top": [528, 1366, 3089], "end": [697, 1073, 3375]}, "note": "The top's unstable mode needs atoms that are held here, so it isn't among these, and the top's zero-point term keeps a mode too many.", "zero_point_energy_to_add_eV": {"barrier": {"H": 0.009, "D": 0.006}, "reverse_barrier": {"H": -0.01, "D": -0.007}, "reaction_energy": {"H": 0.019, "D": 0.013}}}, "rates": {"about": "Estimates as (kT/h) exp(−barrier/kT), with any zero-point term above, and with no entropy or tunnelling. They are for atoms that already lie as at that end, so the supply of a reactant isn't in them. A barrier under 0.15 eV has none, nor has a path with no top between its ends, or an end that is held or that lies over a dip. The isotope ratio is from the harmonic partition functions of the modes above. An error of 0.1 eV is a factor of 18 at 125 °C, and of 6 at 400 °C.", "forward at 125 °C": {"log10_per_second": {"HSE06": -8.6, "HISS": -9.2, "r²SCAN": -8.0, "r²SCAN+rVV10": -7.7, "RPBE": -10.1}, "spread_in_decades": 2.4, "rate_over_that_with_D_for_every_moving_H": 1.0}, "forward at 400 °C": {"log10_per_second": {"HSE06": 0.4, "HISS": 0.1, "r²SCAN": 0.8, "r²SCAN+rVV10": 1.0, "RPBE": -0.5}, "spread_in_decades": 1.5, "rate_over_that_with_D_for_every_moving_H": 1.0}, "reverse at 125 °C": {"log10_per_second": {"HSE06": 5.5, "HISS": 5.1, "r²SCAN": 5.2, "r²SCAN+rVV10": 5.1, "RPBE": 6.1}, "spread_in_decades": 1.0, "rate_over_that_with_D_for_every_moving_H": 1.1}, "reverse at 400 °C": {"log10_per_second": {"HSE06": 8.7, "HISS": 8.5, "r²SCAN": 8.6, "r²SCAN+rVV10": 8.5, "RPBE": 9.1}, "spread_in_decades": 0.6, "rate_over_that_with_D_for_every_moving_H": 1.0}}, "electrons_in_HSE06": {"gap of Si, eV": 1.13, "start": {"iao_charges": {"F263": -0.52, "H264": 0.46, "Si162": 1.73, "O201": -0.92}}, "top": {"iao_charges": {"F263": -0.58, "H264": 0.44, "Si162": 1.73, "O201": -0.77}}, "end": {"iao_charges": {"F263": -0.58, "H264": 0.41, "Si162": 1.75, "O201": -0.74}}}, "ends_in_HSE06": {"start": [{"atom": "F263", "bonds_angstrom": {"H264": 0.934}}, {"atom": "H264", "bonds_angstrom": {"F263": 0.934}}, {"atom": "Si162", "bonds_angstrom": {"O201": 1.606, "O230": 1.629, "O207": 1.636, "N138": 1.716}, "bond_angles_degrees": [103.1, 105.7, 108.8, 109.2, 109.3, 120.1]}, {"atom": "O201", "bonds_angstrom": {"Si172": 1.6, "Si162": 1.606}, "bond_angles_degrees": [168.4]}], "end": [{"atom": "F263", "bonds_angstrom": {"Si162": 1.633}}, {"atom": "H264", "bonds_angstrom": {"O201": 0.976}}, {"atom": "Si162", "bonds_angstrom": {"F263": 1.633, "O230": 1.651, "N138": 1.748, "O207": 1.777, "O201": 1.794}}, {"atom": "O201", "bonds_angstrom": {"H264": 0.976, "Si172": 1.704, "Si162": 1.794}, "bond_angles_degrees": [108.8, 109.5, 140.9]}]}, "near_atoms_in_HSE06_angstrom": {"start": {"H264": [-0.24, 1.26, 1.48], "O201": [-0.24, 0.41, -1.19], "F263": [0.61, 1.3, 1.86], "Si172": [-1.75, 0.38, -0.66], "Si162": [1.23, 0.76, -1.73], "O187": [-1.78, 1.27, 0.73], "O250": [-2.1, -1.15, -0.31], "O230": [2.32, -0.07, -0.85], "O223": [1.34, -2.51, -0.69], "O207": [1.41, 0.13, -3.23], "Si165": [2.6, -1.66, -1.23], "N138": [1.38, 2.46, -1.91], "N137": [-2.8, 1.14, -1.81], "O196": [1.65, -1.17, 3.32], "Si155": [-2.92, 2.23, 1.4], "O202": [-2.1, -0.98, -3.23], "O234": [-1.58, -3.17, -2.04], "Si126": [2.11, -1.37, -3.52], "O214": [2.97, 2.81, 0.34], "Si122": [-2.63, 0.55, -3.46], "Si157": [2.67, 3.32, -1.17], "Si147": [2.93, -0.18, 3.47], "Si127": [0.82, 2.87, -3.57], "Si125": [-1.64, -2.52, -3.54], "O186": [-2.34, 3.58, 2.07], "O206": [2.59, 1.28, 4.09], "Si116": [-0.85, 1.53, -4.71], "O205": [0.02, 4.36, 2.83], "Si115": [0.35, -2.3, -4.76]}, "top, those over 0.1 Å from the start": {"H264": [0.0, 0.0, 0.0], "O201": [-0.3, 0.04, -0.94], "F263": [1.14, 1.27, 0.25], "Si172": [-1.96, 0.27, -0.64], "Si162": [1.33, 0.83, -1.37], "O187": [-1.91, 1.13, 0.73], "O250": [-2.35, -1.26, -0.34], "O230": [2.59, -0.14, -0.92], "O223": [1.37, -2.44, -0.61], "O207": [1.23, 0.14, -2.94], "Si165": [2.67, -1.73, -1.27], "Si126": [1.99, -1.27, -3.45], "O214": [3.05, 2.91, 0.35]}, "end, those over 0.1 Å from the start": {"H264": [-0.55, -0.29, -2.27], "O201": [-0.42, 0.18, -1.42], "F263": [0.86, 1.21, 0.19], "Si172": [-1.92, 0.33, -0.64], "Si162": [1.26, 0.82, -1.34], "O250": [-2.22, -1.21, -0.3], "O230": [2.5, -0.15, -0.84], "O207": [1.34, 0.15, -2.99], "Si126": [2.06, -1.28, -3.47]}}, "other_routes_in_r²SCAN": ["Its top lies 0.00 eV over the given one's, and in it Si162–O201 doesn't change as named.", "Its top lies 0.00 eV over the given one's, and in it Si162–O201 doesn't change as named."], "run_times": ["r²SCAN relaxation in our DFT code (262 atoms): 54 s on 16 vCPUs (AMD EPYC).", "r²SCAN single point with a search for lower states in our DFT code, 4 runs (262 to 264 atoms): 115 to 258 s each on 16 vCPUs (AMD EPYC, AMD EPYC 9755).", "sketches of the reaction's routes from a model of springs: 5 s on 2 vCPUs (AMD EPYC).", "searches for saddles and their ends with a learned potential, and not DFT (264 atoms): 65 s on one shared H100.", "r²SCAN single point in our DFT code, 3 runs (264 atoms): 55 to 68 s each on 16 vCPUs (AMD EPYC, Intel Xeon).", "r²SCAN relaxation of a reaction's end in our DFT code, 6 runs (264 atoms): 103 to 566 s each on 16 vCPUs (AMD EPYC, Intel Xeon).", "search of the reaction's routes with the learned potential PET-MAD (264 atoms): 812 s on 16 vCPUs (AMD EPYC).", "r²SCAN elastic band in our DFT code, 3 runs (264 atoms): 1,608 to 3,136 s each on 16 vCPUs (Intel Xeon).", "HSE06 relaxation in our DFT code (262 atoms): 19 s on one H200.", "HSE06 single point with a search for lower states in our DFT code (262 atoms): 33 s on one H200.", "HSE06 relaxation of a reaction's end in our DFT code, 2 runs (264 atoms): 232 to 283 s each on 16 vCPUs (AMD EPYC).", "HSE06 elastic band in our DFT code (264 atoms): 93 s on one H100.", "HSE06 single point with a search for lower states in our DFT code, 3 runs (264 atoms): 584 to 803 s each on 32 vCPUs (AMD EPYC).", "HISS single point with a search for lower states in our DFT code, 3 runs (264 atoms): 648 to 802 s each on 32 vCPUs (AMD EPYC, Intel Xeon).", "HISS single point with a search for lower states in our DFT code (262 atoms): 62 s on one H200.", "RPBE single point with a search for lower states in our DFT code, 4 runs (262 to 264 atoms): 96 to 221 s each on 16 vCPUs (AMD EPYC, AMD EPYC 9755, Intel Xeon).", "r²SCAN+rVV10 single point with a search for lower states in our DFT code, 4 runs (262 to 264 atoms): 92 to 136 s each on 16 vCPUs (AMD EPYC).", "r²SCAN displacements of hydrogen in our DFT code, 3 runs (264 atoms): 227 to 341 s each on 16 vCPUs (Intel Xeon, Intel Xeon Platinum 8488C)."]}